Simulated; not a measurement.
{"formula": "La12Ni2Ir5", "space_group": "C2/m", "property": "Mössbauer parameters", "of": {"nucleus": "193Ir"}, "method": {"name": "r²SCAN", "program": "dft", "known_error": "These runs use's own PAW data, which differ from the ground state's."}, "notes": ["Spin–orbit coupling is left out, which can move the gradients at and beside Ir. In our tests it moved some heavy elements' by next to nothing, and Bi's in Bi₂Se₃ by over half."], "structure": {"cell": {"a": 16.076, "b": 7.435, "c": 9.68, "beta": 106.68}, "sites": [["La", "4i", 0.0592, 0, 0.7944], ["La", "4i", 0.4945, 0, 0.2027], ["La", "8j", 0.1491, 0.2539, 0.5509], ["La", "8j", 0.1754, 0.2507, 0.1118], ["Ni", "4g", 0, 0.1786, 0], ["Ir", "2c", 0, 0, 0.5], ["Ir", "4i", 0.3025, 0, 0.6503], ["Ir", "4i", 0.3229, 0, 0.1609]], "relaxed_in": "r²SCAN", "starting_structure": "a calculated one from the Alexandria database"}, "values": {"sites": {"Ir1": {"isomer_shift_mm_per_s": 3.41, "quadrupole_splitting_mm_per_s": 4.1, "Vzz_1e21_V_per_m2": 24.9, "asymmetry": 0.64, "Vzz_axis": "at 13° to its shortest bond (to La)"}, "Ir2": {"isomer_shift_mm_per_s": 3.18, "quadrupole_splitting_mm_per_s": -1.89, "Vzz_1e21_V_per_m2": -12.2, "asymmetry": 0.19, "Vzz_axis": "at 86° to its shortest bond (to La)"}, "Ir3": {"isomer_shift_mm_per_s": 2.62, "quadrupole_splitting_mm_per_s": 5.14, "Vzz_1e21_V_per_m2": 32.9, "asymmetry": 0.29, "Vzz_axis": "towards a neighbouring La"}}, "mean_isomer_shift_mm_per_s": 3.0}, "ground_state": {"method": "r²SCAN", "program": "dft", "energy_above_hull_meV_per_atom": 37, "magnetic_order": "none"}, "notes_on_the_results": {"notes": ["The parameters are for atoms at rest. Velocities are for the γ ray of 73 keV. The splitting has the sign of eQVzz, for the ground level's tabulated quadrupole moment Q of +751 mb (Stone, IAEA, INDC(NDS)-0833, 2021). A site's number counts its element's sites in the structure's order.", "By Löwdin's projections in the DFT code, Ir1's d orbitals hold 8.06 electrons, and dxy + dx²−y² − (dxz + dyz)/2 − dz² is +0.09, with z along the axis of Vzz; Ir2's d orbitals hold 8.10 electrons, and dxy + dx²−y² − (dxz + dyz)/2 − dz² is −0.03, with z along the axis of Vzz; Ir3's d orbitals hold 8.07 electrons, and dxy + dx²−y² − (dxz + dyz)/2 − dz² is +0.07, with z along the axis of Vzz. These counts move charge from anions to cations, so they compare only between sites with like neighbours, and to about 0.03 electron. A positive imbalance makes Vzz more positive, but uneven p orbitals, which aren't counted, often outweigh it.", "The isomer shift is against Ir metal, from the density at the nucleus by a straight line that is fitted to the measured shifts of 7 sites. So few sites make the known error itself unsure, and five of them are complex ions, which we calculated in salts of our own choice."]}, "run_times": {"this_property": ["r²SCAN single point with electric field gradients (19 atoms, 405 k-points): 2.5 min on 16 vCPUs (Intel Xeon).", "r²SCAN single point with electric field gradients on a coarser k-mesh as a check (19 atoms, 192 k-points): 2.6 min on 4 vCPUs (Intel Xeon).", "r²SCAN single point (19 atoms, 192 k-points): 89 s on 16 vCPUs (Intel Xeon).", "Together these used 74 vCPU-minutes."]}}